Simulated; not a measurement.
{"formula": "Tm5Tl3", "space_group": "P6_3/mcm", "property": "orbital make-up of the electronic states", "method": {"name": "r²SCAN, with Löwdin's projections of the states", "program": "our DFT code", "known_error": "In our tests on 61 crystals, our DFT code and VASP agreed within 0.05 eV on a centre and 1 point on a share nine times in ten, but another choice of orbitals often changes a share by 10 to 60% of itself, and typically moves a centre by 0.1 eV, or by 0.3 for an early metal's d and 0.7 for a metal's p."}, "notes": ["Our DFT code projects the states on free atoms' orbitals, made orthogonal by Löwdin's method, and our own script averages over energy, so counts and shares are approximate.", "A shell's centre is the mean energy of the middle 80% of its filled states, over all its element's atoms, and its marks are the means around their 10% and 90% points. Its count includes its share of the bonds, so a formally empty shell has one too.", "Energies are from the Fermi level, and states are counted down to −17 eV. A shell may have gaps between its marks, so its centre is a mean and needn't be a level. Weight in a distant band can pull a mark far out, and the centre too.", "Densities of states are of both spins, and are converged to about 5%, except beside narrow peaks and in dips. Those at the Fermi level are averaged over about 0.1 eV, so beside a steep edge they take in its tail.", "The rest of the states lies in shells that aren't named, such as most elements' outer s, or in no orbital, as between the atoms. Most metals' empty p shells aren't projected on, so their neighbours' counts and shares take in part of that weight.", "The d shell of Tm is wide enough to take in part of the neighbours' states, so its weight in the filled states and at the Fermi level can be too high.", "These states are calculated without spin–orbit coupling, which would split Tl 6p.", "The remaining notes are on the crystal's structure and ground state.", "Tm is calculated as trivalent, with its 4f electrons held in the core, so their moment and levels are left out. Its PAW file is pslibrary's, regenerated with an added f projector that was set by agreement with VASP.", "The ground state's values with spin–orbit coupling are our DFT code's without it, plus the changes that VASP finds in r²SCAN, since our DFT code can't add it with our PAW files that hold 4f electrons in the core."], "values": {"filled_shells": {"Tm 5d": {"electrons_per_atom": 1.9, "centre_eV": -1.46, "lower_mark_eV": -6.2, "upper_mark_eV": -0.1}, "Tl 6s": {"electrons_per_atom": 1.3, "centre_eV": -6.86, "lower_mark_eV": -7.9, "upper_mark_eV": -4.4}, "Tl 6p": {"electrons_per_atom": 2.6, "centre_eV": -1.52, "lower_mark_eV": -4.0, "upper_mark_eV": -0.3}}, "states_at_the_fermi_level_per_eV_per_atom": 1.0, "mean_states_per_eV_per_atom_in_ranges_from_the_fermi_level": {"−1.5 to 0 eV": 0.94, "−0.3 to 0 eV": 1.37, "0 to 0.3 eV": 0.62, "0 to 1.5 eV": 0.63}, "shares_at_the_fermi_level_percent": {"Tm 5d": 67, "Tl 6p": 28, "Tl 6s": 1, "the rest": 4}, "states_at_the_fermi_level_per_eV_per_atom_of_its_element": {"Tm 5d": 1.07, "Tl 6s": 0.018, "Tl 6p": 0.76}}, "structure": {"cell": {"a": 8.835, "c": 6.513}, "sites": [["Tm", "4d", "1/3", "2/3", 0], ["Tm", "6g", 0.2366, 0, 0.25], ["Tl", "6g", 0.5985, 0, 0.25]], "relaxed_in": "r²SCAN", "starting_structure": "a calculated one from the Materials Project"}, "ground_state": {"method": "r²SCAN", "program": "our DFT code", "energy_above_hull_meV_per_atom": 2, "magnetic_order_without_4f_moments": "none"}, "notes_on_the_results": {"notes": ["Within 1.5 eV of the Fermi level the density of states, per eV and atom and averaged over about 0.1 eV, is highest (1.43) at −0.15 eV. It stays above half of that from −0.93 to +0.08 eV. Within 1.5 eV of the Fermi level it is lowest (0.30) at +0.45 eV."]}, "run_times": {"this_property": ["Our DFT code, r²SCAN single point with density of states (16 atoms, 150 k-points, 810-point k-mesh for the density of states): 36 s on 16 vCPUs (AMD EPYC)."]}}